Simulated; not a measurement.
{"material": "ErH₂ on Ge(001)", "family": "metallic compounds on silicon and germanium", "design": {"semiconductor": "Ge", "face": "(001)", "contact": "ErH2"}, "name": "ErH₂ on Ge(001)", "semiconductor": "Ge", "semiconductor_face": "(001)", "contact": "ErH2", "contact_structure": "relaxed from COD 9009012", "contact_space_group": "Fm-3m", "spin": "none, so any magnetic order is left out", "terminating_element": null, "segregated_element": null, "method": "Periodic cells of alternating semiconductor and contact, each with two interfaces and its own orientation of the contact, which takes the strain. The learned potential PET-MAD chose each cell's endings and arrangement. Our DFT code then relaxed all but the semiconductor's middle in r²SCAN (PAW, 480 eV). A barrier joins r²SCAN's Fermi level to the bulk's HSE06 band edges through the electrostatic potential in that middle, with spin–orbit coupling in the valence edge. It and the interface energy are means of the cell's two interfaces. The interface energy is against the bulk semiconductor and the strained contact, whose strain energy is the learned potential's, at the chemical potentials given, which are in the middle of any range that is left free, and against the pure element for any added atoms. That with no reservoir has each cell at the potentials that favour it least, of those that the two crystals allow. A relaxation has settled once its forces are under 0.12 eV/Å and the next step promises under 0.03 eV, or once they are under 0.35 eV/Å and two steps have gained under 0.03 eV.", "check_against_measurements": {"summary": "This method failed its comparison with measurements on such contacts. Against published barriers of 12 compound contacts on Si and Ge, half of them sputtered nitrides and most with one reading, it was 0.30 eV off (root mean square). The difference between two contacts was 0.36 eV off, which is worse than the 0.26 eV of predicting none, and had the right sign in only 7 of 18 pairs that differ by 0.2 eV or more. Three of the nitrides, including the worst miss, had an amorphous layer at the interface, which the calculation lacks, but it fails without them too. SiGe and interface energies are unchecked. So these values are this method's, and aren't known to be a real contact's.", "properties": {}}, "known_limit": "In the comparison with measurements, six of the seven contacts on Ge whose electron barriers were calculated under 0.35 eV measure 0.49 to 0.60 eV. So a low calculated electron barrier on Ge, or a high one for holes, is probably not a real contact's. Where our DFT code holds a lanthanide's 4f shell in the core, it uses pslibrary's PAW files with an added f projector. That projector was set by agreement with VASP, so a repeat in VASP isn't wholly independent.", "notes": ["the 4f electrons of Er are held in the core, as for a trivalent atom", "every interface is clean and at 0 K; the search lets the outer 3 to 4 Å of each crystal mix, which for a reactive metal can take up most or all of the contact, as that may be only 11 Å thick", "the search is short and can miss the lowest arrangement, and the barriers have no image lowering or band bending", "the k-mesh is shifted to leave out the zone's centre, so states at a band's very edge aren't sampled; a negative barrier means that the Fermi level lies in the band, and its size is rough", "VASP supplied the band edges' small steps from the k-mesh to the true extrema, and the spin–orbit shift", "the learned potential was given Y in place of Er"], "caution": "Some of these results are doubtful; see the notes after them.", "electron_barrier_eV": 0.2, "hole_barrier_eV": 0.45, "hse06_band_gap_eV": 0.65, "interface_energy_J_per_m2": 0.73, "interface_energy_with_no_reservoir_J_per_m2": 1.71, "values_are": "means over the cells", "cells_without_a_result": 0, "barrier_standard_error_eV": 0.18, "barrier_standard_error_is": "from the difference between a cell's two interfaces", "chemical_potentials_against_the_elements_eV": {"Ge": 0.0, "Er": -1.21, "H": -0.61}, "cells": [{"contact_face": "(100)", "contact_strains_percent": [-0.5, -0.5], "area_angstrom2": 64.4, "formula": "H51Er32Ge57", "electron_barrier_eV": 0.2, "hole_barrier_eV": 0.45, "interface_energy_J_per_m2": 0.73, "rough_electron_barriers_at_the_semiconductors_upper_and_lower_faces_from_the_field_in_its_middle_eV": [0.02, 0.38], "depth_of_the_deepest_atom_whose_bonding_differs_from_the_bulks_angstrom": 4.5, "k_mesh": [4, 4, 1], "largest_force_eV_per_angstrom": 0.058, "relaxation_settled": true, "thickest_mixed_layer_angstrom": 1.5, "contact_atoms": 83, "contact_atoms_over_3.6_angstrom_from_the_semiconductors": 54, "structure_from_the_learned_potential": {"lattice_angstrom": [[8.027, 0.0, 0.0], [0.0, 8.027, 0.0], [2.129, 0.103, 36.352]], "species": ["Er", "Er", "Er", "Er", "Er", "H", "H", "H", "H", "H", "H", "H", "H", "H", "H", "Er", "Er", "Er", "Er", "Er", "Ge", "Ge", "Ge", "Ge", "Ge", "Er", "Ge", "Ge", "Ge", "Ge", "Ge", "Ge", "Ge", "Ge", "Ge", "Ge", "Ge", "Ge", "Ge", "Ge", "Ge", "Ge", "Ge", "Ge", "Ge", "Ge", "Ge", "Ge", "Ge", "Ge", "Ge", "Ge", "Ge", "Ge", "Ge", "Ge", "Ge", "Ge", "Ge", "Ge", "Ge", "Ge", "Ge", "Ge", "Ge", "Ge", "Ge", "Ge", "Ge", "Ge", "Ge", "Ge", "Ge", "Ge", "Ge", "Er", "Ge", "Ge", "Ge", "H", "Er", "Er", "Er", "Er", "Er", "H", "H", "H", "H", "H", "H", "H", "H", "H", "H", "Er", "Er", "Er", "Er", "Er", "H", "H", "H", "H", "H", "H", "H", "H", "H", "H", "Er", "Er", "Er", "Er", "Er", "H", "H", "H", "H", "H", "H", "H", "H", "H", "H", "Er", "Er", "Er", "Er", "Er", "H", "H", "H", "H", "H", "H", "H", "H", "H", "H"], "cartesian_positions_angstrom": [[-0.23, 8.005, -13.86], [4.558, 6.387, -13.857], [6.197, 3.199, -13.841], [2.946, 1.59, -13.853], [1.38, 4.781, -13.808], [6.187, 7.176, -12.564], [4.541, 2.476, -12.562], [7.01, 1.602, -12.52], [3.667, 7.957, -12.546], [5.395, 4.812, -12.492], [-0.211, 3.967, -12.442], [0.601, 6.403, -12.481], [2.18, 3.188, -12.438], [1.339, 0.773, -12.432], [2.99, 5.574, -12.432], [5.305, 0.794, -11.409], [7.006, 5.614, -11.261], [0.554, 2.37, -11.105], [3.852, 4.0, -11.12], [2.157, 7.15, -11.061], [3.046, 1.733, -9.604], [7.501, 8.015, -9.646], [5.065, 6.894, -9.273], [1.866, 4.347, -8.964], [5.894, 4.566, -8.731], [5.754, 1.788, -8.12], [2.181, 7.839, -8.305], [-0.032, 4.15, -7.328], [3.82, 4.06, -7.296], [0.06, 8.079, -7.14], [4.155, 7.754, -6.949], [4.02, 5.829, -5.582], [4.002, 1.985, -5.709], [-0.012, 6.058, -5.724], [0.002, 2.113, -5.754], [6.02, 2.007, -4.257], [6.02, 6.02, -4.257], [2.007, 2.007, -4.257], [2.007, 6.02, -4.257], [6.02, 4.013, -2.838], [6.02, 8.027, -2.838], [2.007, 4.013, -2.838], [2.007, 8.027, -2.838], [0.0, 0.0, -1.419], [0.0, 4.013, -1.419], [4.013, 0.0, -1.419], [4.013, 4.013, -1.419], [0.0, 2.007, 0.0], [0.0, 6.02, 0.0], [4.013, 2.007, 0.0], [4.013, 6.02, 0.0], [2.007, 6.02, 1.419], [2.007, 2.007, 1.419], [6.02, 6.02, 1.419], [6.02, 2.007, 1.419], [2.007, 8.027, 2.838], [2.007, 4.013, 2.838], [6.02, 8.027, 2.838], [6.02, 4.013, 2.838], [4.013, 4.013, 4.257], [4.013, 0.0, 4.257], [8.027, 4.013, 4.257], [8.027, 0.0, 4.257], [4.022, 5.992, 5.78], [3.946, 2.031, 5.693], [8.088, 6.05, 5.659], [7.98, 1.975, 5.621], [6.052, 2.022, 7.084], [6.142, 6.021, 7.11], [1.838, 1.97, 7.137], [1.961, 5.926, 7.229], [6.835, 4.049, 8.457], [6.023, 8.008, 8.585], [1.893, 7.948, 8.68], [1.404, 3.995, 8.736], [3.918, 2.439, 8.987], [7.85, 0.613, 10.078], [4.063, 7.716, 10.09], [5.734, 4.038, 10.593], [1.078, 5.668, 11.526], [0.328, 3.299, 11.643], [3.369, 4.986, 11.766], [6.747, 6.465, 11.823], [1.883, 0.071, 11.868], [5.123, 1.676, 12.06], [1.078, 1.715, 13.106], [1.861, 4.077, 13.12], [5.05, 5.731, 13.117], [7.51, 4.872, 13.158], [4.249, 3.364, 13.161], [5.945, 0.008, 13.189], [6.809, 2.498, 13.178], [2.693, 6.523, 13.208], [0.279, 7.301, 13.21], [3.466, 0.887, 13.231], [5.896, 4.099, 14.496], [2.678, 2.508, 14.5], [1.075, 5.688, 14.518], [7.522, 0.884, 14.557], [4.298, 7.301, 14.56], [3.482, 0.895, 15.862], [0.287, 7.288, 15.863], [5.102, 5.686, 15.85], [1.878, 4.103, 15.851], [6.702, 2.509, 15.847], [7.498, 4.893, 15.841], [4.295, 3.306, 15.842], [1.089, 1.698, 15.858], [5.911, 0.081, 15.869], [2.676, 6.502, 15.86], [0.28, 3.294, 17.188], [5.098, 1.692, 17.18], [1.887, 0.082, 17.189], [6.704, 6.496, 17.192], [3.49, 4.896, 17.185], [1.082, 1.689, 18.52], [5.899, 0.084, 18.517], [2.686, 6.501, 18.517], [7.506, 4.897, 18.522], [4.294, 3.294, 18.515], [5.095, 5.699, 18.518], [1.887, 4.098, 18.518], [6.701, 2.492, 18.519], [3.494, 0.889, 18.516], [0.28, 7.307, 18.524], [5.9, 4.093, 19.849], [2.691, 2.491, 19.845], [7.503, 0.884, 19.853], [4.293, 7.301, 19.844], [1.089, 5.698, 19.852], [6.696, 2.495, 21.18], [3.492, 0.882, 21.173], [0.281, 7.304, 21.178], [5.083, 5.694, 21.18], [1.905, 4.1, 21.184], [2.699, 6.494, 21.189], [7.506, 4.897, 21.175], [4.294, 3.298, 21.183], [1.088, 1.691, 21.175], [5.886, 0.086, 21.177]]}, "structure_relaxed_in_r2scan": {"lattice_angstrom": [[8.027, 0.0, 0.0], [0.0, 8.027, 0.0], [2.121, 0.155, 36.03]], "species": ["Er", "Er", "Er", "Er", "Er", "H", "H", "H", "H", "H", "H", "H", "H", "H", "H", "Er", "Er", "Er", "Er", "Er", "Ge", "Ge", "Ge", "Ge", "Ge", "Er", "Ge", "Ge", "Ge", "Ge", "Ge", "Ge", "Ge", "Ge", "Ge", "Ge", "Ge", "Ge", "Ge", "Ge", "Ge", "Ge", "Ge", "Ge", "Ge", "Ge", "Ge", "Ge", "Ge", "Ge", "Ge", "Ge", "Ge", "Ge", "Ge", "Ge", "Ge", "Ge", "Ge", "Ge", "Ge", "Ge", "Ge", "Ge", "Ge", "Ge", "Ge", "Ge", "Ge", "Ge", "Ge", "Ge", "Ge", "Ge", "Ge", "Er", "Ge", "Ge", "Ge", "H", "Er", "Er", "Er", "Er", "Er", "H", "H", "H", "H", "H", "H", "H", "H", "H", "H", "Er", "Er", "Er", "Er", "Er", "H", "H", "H", "H", "H", "H", "H", "H", "H", "H", "Er", "Er", "Er", "Er", "Er", "H", "H", "H", "H", "H", "H", "H", "H", "H", "H", "Er", "Er", "Er", "Er", "Er", "H", "H", "H", "H", "H", "H", "H", "H", "H", "H"], "cartesian_positions_angstrom": [[-0.209, 7.949, -13.783], [4.585, 6.344, -13.773], [6.21, 3.137, -13.774], [2.958, 1.538, -13.757], [1.396, 4.734, -13.737], [6.235, 7.11, -12.51], [4.567, 2.412, -12.539], [7.039, 1.538, -12.494], [3.674, 7.888, -12.471], [5.428, 4.747, -12.478], [-0.189, 3.896, -12.439], [0.632, 6.355, -12.428], [2.192, 3.172, -12.402], [1.356, 0.711, -12.403], [2.993, 5.529, -12.383], [5.339, 0.752, -11.427], [7.031, 5.51, -11.274], [0.559, 2.306, -11.16], [3.891, 3.958, -11.162], [2.181, 7.063, -10.992], [3.06, 1.673, -9.722], [7.458, 7.933, -9.679], [4.958, 6.807, -9.402], [1.897, 4.398, -9.042], [5.855, 4.577, -8.738], [5.694, 1.773, -8.193], [2.26, 7.812, -8.272], [-0.031, 4.169, -7.356], [3.79, 4.048, -7.281], [0.077, 8.094, -7.198], [4.224, 7.864, -6.879], [4.019, 5.867, -5.594], [4.012, 2.016, -5.653], [-0.013, 6.078, -5.745], [-0.018, 2.122, -5.777], [6.02, 2.007, -4.257], [6.02, 6.02, -4.257], [2.007, 2.007, -4.257], [2.007, 6.02, -4.257], [6.02, 4.013, -2.838], [6.02, 8.027, -2.838], [2.007, 4.013, -2.838], [2.007, 8.027, -2.838], [0.0, 0.0, -1.419], [0.0, 4.013, -1.419], [4.013, 0.0, -1.419], [4.013, 4.013, -1.419], [0.0, 2.007, 0.0], [0.0, 6.02, 0.0], [4.013, 2.007, 0.0], [4.013, 6.02, 0.0], [2.007, 6.02, 1.419], [2.007, 2.007, 1.419], [6.02, 6.02, 1.419], [6.02, 2.007, 1.419], [2.007, 8.027, 2.838], [2.007, 4.013, 2.838], [6.02, 8.027, 2.838], [6.02, 4.013, 2.838], [4.013, 4.013, 4.257], [4.013, 0.0, 4.257], [8.027, 4.013, 4.257], [8.027, 0.0, 4.257], [3.993, 6.004, 5.775], [3.943, 2.029, 5.701], [8.064, 6.051, 5.663], [7.967, 1.975, 5.67], [5.988, 2.011, 7.137], [6.105, 6.027, 7.115], [1.874, 2.007, 7.161], [1.933, 5.96, 7.237], [6.77, 4.051, 8.481], [6.037, 7.992, 8.651], [1.907, 7.984, 8.721], [1.349, 4.011, 8.737], [3.866, 2.439, 9.202], [7.897, 0.573, 10.17], [4.054, 7.675, 10.174], [5.789, 4.046, 10.684], [1.106, 5.602, 11.63], [0.382, 3.297, 11.753], [3.413, 4.966, 11.905], [6.827, 6.424, 11.933], [1.924, 0.092, 11.99], [5.119, 1.692, 12.152], [1.081, 1.711, 13.174], [1.89, 4.068, 13.21], [5.07, 5.725, 13.165], [7.552, 4.841, 13.219], [4.296, 3.359, 13.237], [5.973, -0.007, 13.187], [6.854, 2.487, 13.204], [2.725, 6.54, 13.247], [0.314, 7.301, 13.256], [3.499, 0.871, 13.287], [5.927, 4.091, 14.544], [2.706, 2.506, 14.518], [1.101, 5.69, 14.57], [7.539, 0.874, 14.574], [4.326, 7.306, 14.563], [3.504, 0.888, 15.835], [0.306, 7.293, 15.837], [5.119, 5.688, 15.823], [1.898, 4.084, 15.821], [6.735, 2.501, 15.825], [7.529, 4.887, 15.821], [4.308, 3.304, 15.821], [1.103, 1.698, 15.82], [5.93, 0.075, 15.844], [2.717, 6.5, 15.824], [0.296, 3.289, 17.116], [5.114, 1.689, 17.105], [1.907, 0.081, 17.1], [6.722, 6.5, 17.109], [3.512, 4.893, 17.107], [1.095, 1.684, 18.417], [5.914, 0.079, 18.405], [2.709, 6.502, 18.409], [7.52, 4.891, 18.421], [4.307, 3.292, 18.406], [5.108, 5.7, 18.409], [1.906, 4.09, 18.416], [6.721, 2.488, 18.418], [3.507, 0.884, 18.401], [0.294, 7.309, 18.417], [5.911, 4.09, 19.702], [2.708, 2.489, 19.698], [7.512, 0.881, 19.723], [4.309, 7.305, 19.7], [1.103, 5.7, 19.697], [6.705, 2.494, 20.984], [3.507, 0.876, 20.987], [0.293, 7.295, 20.971], [5.103, 5.702, 20.992], [1.919, 4.099, 20.98], [2.717, 6.495, 20.988], [7.518, 4.897, 20.976], [4.304, 3.3, 20.99], [1.105, 1.685, 20.97], [5.888, 0.075, 20.997]]}}], "notes_on_the_results": {"notes": ["at electron barriers under 0.28 eV the Fermi level is inside r²SCAN's own conduction band, whose electrons may hold the barrier up", "in its cell the two crystals have mixed, so the interface isn't abrupt: the barrier there is that of the mixed layer found, and not of the contact's own crystal and face, and the interface energy includes the heat of that reaction, as far as this thin cell and short search let it go", "the search could add or remove atoms at the chemical potentials given, as if from a reservoir, and the interface energy includes what that gained; had the two crystals been their only source, with pure elements left over, the same cells would give 1.71 J/m², or less if those elements reacted in turn"]}, "run_times": ["structure search with the learned potential PET-MAD (140 atoms): 1,142 s on 16 vCPUs (AMD EPYC).", "r²SCAN relaxation in our DFT code (140 atoms): 172 s on 16 vCPUs (Intel Xeon).", "r²SCAN single point in our DFT code (140 atoms): 837 s on 16 vCPUs (Intel Xeon)."]}